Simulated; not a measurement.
{"formula": "LiNO2·H2O", "space_group": "P2_1/c", "property": "infrared spectrum", "method": {"name": "r²SCAN+rVV10, from the harmonic vibrations at Γ and the Born charges, with the response to a field in r²SCAN", "program": "dft", "known_error": "In our tests of r²SCAN on 200 measured infrared and Raman lines of 41 crystals, half of the frequencies were within 1.6% and nine in ten within 7%, soft ones worst, but no intensity was compared with a measurement."}, "notes": ["By symmetry, the optical modes are 21Ag + 21Bg, seen in Raman spectra alone; and 20Au + 19Bu, seen in infrared spectra alone.", "Only a few kinds of bond are examined in naming a mode's motion, so it may also stretch others.", "The lines are at their harmonic, transverse frequencies. Stability away from Γ wasn't calculated. Intensities are areas, averaged over directions and for a mole of the formula as it's written. A relative one has the largest as 100, and is null where symmetry forbids the line. Brackets give the direction of the field that is absorbed. Only the main shares of the kinetic energy are given.", "Harmonic stretches of bonds to H lie several per cent above the real ones.", "The remaining notes are on the crystal's structure and ground state.", "The gap in r²SCAN+rVV10 is typically 20 to 30% too narrow, by our tests."], "caution": "Some of these results are doubtful; see the notes after them.", "values": {"infrared_active_lines": 39, "strongest_line_cm-1": 3365, "its_intensity_km_per_mol": 1740, "total_intensity_km_per_mol": 5523, "highest_polar_longitudinal_frequency_cm-1": 3473, "lines": [{"frequency_cm-1": 34, "symmetry": "Ag", "relative_intensity": null, "raman_active": true, "kinetic_energy": "O 71%, N 17%", "motion": "shifts NO₂ groups"}, {"frequency_cm-1": 61, "symmetry": "Au (∥ b)", "relative_intensity": 0, "raman_active": false, "kinetic_energy": "O 71%, N 18%", "motion": "shifts NO₂ groups"}, {"frequency_cm-1": 62, "symmetry": "Ag", "relative_intensity": null, "raman_active": true, "kinetic_energy": "O 67%, N 21%", "motion": "shifts NO₂ groups"}, {"frequency_cm-1": 71, "symmetry": "Bg", "relative_intensity": null, "raman_active": true, "kinetic_energy": "O 66%, N 32%", "motion": "shifts NO₂ groups"}, {"frequency_cm-1": 80, "symmetry": "Au (∥ b)", "relative_intensity": 0, "raman_active": false, "kinetic_energy": "O 70%"}, {"frequency_cm-1": 87, "symmetry": "Bg", "relative_intensity": null, "raman_active": true, "kinetic_energy": "O 76%, Li 21%", "motion": "shifts H₂O groups"}, {"frequency_cm-1": 87, "symmetry": "Ag", "relative_intensity": null, "raman_active": true, "kinetic_energy": "O 62%, N 29%", "motion": "shifts NO₂ groups"}, {"frequency_cm-1": 88, "symmetry": "Au (∥ b)", "relative_intensity": 0, "raman_active": false, "kinetic_energy": "O 69%, N 18%"}, {"frequency_cm-1": 92, "symmetry": "Bg", "relative_intensity": null, "raman_active": true, "kinetic_energy": "O 66%, N 18%"}, {"frequency_cm-1": 114, "symmetry": "Ag", "relative_intensity": null, "raman_active": true, "kinetic_energy": "O 68%, N 18%"}, {"frequency_cm-1": 122, "symmetry": "Bu (⊥ b)", "relative_intensity": 0, "raman_active": false, "kinetic_energy": "O 75%, N 15%"}, {"frequency_cm-1": 128, "symmetry": "Bu (⊥ b)", "relative_intensity": 0, "raman_active": false, "kinetic_energy": "O 77%"}, {"frequency_cm-1": 132, "symmetry": "Bg", "relative_intensity": null, "raman_active": true, "kinetic_energy": "O 77%, N 19%"}, {"frequency_cm-1": 146, "symmetry": "Bu (⊥ b)", "relative_intensity": 0, "raman_active": false, "kinetic_energy": "O 77%, N 21%", "motion": "turns NO₂ groups"}, {"frequency_cm-1": 150, "symmetry": "Ag", "relative_intensity": null, "raman_active": true, "kinetic_energy": "O 95%", "motion": "turns NO₂ groups"}, {"frequency_cm-1": 152, "symmetry": "Au (∥ b)", "relative_intensity": 0, "raman_active": false, "kinetic_energy": "O 93%", "motion": "turns NO₂ groups"}, {"frequency_cm-1": 153, "symmetry": "Bg", "relative_intensity": null, "raman_active": true, "kinetic_energy": "O 75%, N 19%"}, {"frequency_cm-1": 160, "symmetry": "Ag", "relative_intensity": null, "raman_active": true, "kinetic_energy": "O 87%", "motion": "turns NO₂ groups"}, {"frequency_cm-1": 184, "symmetry": "Bu (⊥ b)", "relative_intensity": 0, "raman_active": false, "kinetic_energy": "O 85%"}, {"frequency_cm-1": 186, "symmetry": "Bg", "relative_intensity": null, "raman_active": true, "kinetic_energy": "O 91%", "motion": "turns NO₂ groups"}, {"frequency_cm-1": 197, "symmetry": "Au (∥ b)", "relative_intensity": 0, "raman_active": false, "kinetic_energy": "O 85%", "motion": "turns NO₂ groups"}, {"frequency_cm-1": 207, "symmetry": "Bu (⊥ b)", "relative_intensity": 0, "raman_active": false, "kinetic_energy": "O 74%, Li 17%", "motion": "shifts H₂O groups"}, {"frequency_cm-1": 229, "symmetry": "Bg", "relative_intensity": null, "raman_active": true, "kinetic_energy": "O 73%"}, {"frequency_cm-1": 233, "symmetry": "Ag", "relative_intensity": null, "raman_active": true, "kinetic_energy": "O 73%"}, {"frequency_cm-1": 234, "symmetry": "Au (∥ b)", "relative_intensity": 1, "raman_active": false, "kinetic_energy": "O 70%"}, {"frequency_cm-1": 253, "symmetry": "Bg", "relative_intensity": null, "raman_active": true, "kinetic_energy": "O 80%", "motion": "shifts H₂O groups"}, {"frequency_cm-1": 258, "symmetry": "Ag", "relative_intensity": null, "raman_active": true, "kinetic_energy": "O 62%, N 31%"}, {"frequency_cm-1": 276, "symmetry": "Au (∥ b)", "relative_intensity": 0, "raman_active": false, "kinetic_energy": "N 56%, O 39%", "motion": "turns NO₂ groups"}, {"frequency_cm-1": 280, "symmetry": "Bg", "relative_intensity": null, "raman_active": true, "kinetic_energy": "N 55%, O 39%", "motion": "turns NO₂ groups"}, {"frequency_cm-1": 281, "symmetry": "Bu (⊥ b)", "relative_intensity": 0, "raman_active": false, "kinetic_energy": "N 57%, O 40%", "motion": "turns NO₂ groups"}, {"frequency_cm-1": 294, "symmetry": "Ag", "relative_intensity": null, "raman_active": true, "kinetic_energy": "O 62%, N 32%", "motion": "turns NO₂ groups"}, {"frequency_cm-1": 313, "symmetry": "Au (∥ b)", "relative_intensity": 4, "raman_active": false, "kinetic_energy": "O 83%"}, {"frequency_cm-1": 319, "symmetry": "Bu (⊥ b)", "relative_intensity": 2, "raman_active": false, "kinetic_energy": "O 84%", "motion": "shifts H₂O groups"}, {"frequency_cm-1": 380, "symmetry": "Ag", "relative_intensity": null, "raman_active": true, "kinetic_energy": "Li 77%, O 20%"}, {"frequency_cm-1": 380, "symmetry": "Bu (⊥ b)", "relative_intensity": 4, "raman_active": false, "kinetic_energy": "Li 75%, O 22%"}, {"frequency_cm-1": 393, "symmetry": "Au (∥ b)", "relative_intensity": 0, "raman_active": false, "kinetic_energy": "Li 72%, O 24%"}, {"frequency_cm-1": 399, "symmetry": "Bg", "relative_intensity": null, "raman_active": true, "kinetic_energy": "Li 74%, O 25%"}, {"frequency_cm-1": 423, "symmetry": "Bu (⊥ b)", "relative_intensity": 10, "raman_active": false, "kinetic_energy": "Li 83%"}, {"frequency_cm-1": 424, "symmetry": "Ag", "relative_intensity": null, "raman_active": true, "kinetic_energy": "Li 83%"}, {"frequency_cm-1": 438, "symmetry": "Au (∥ b)", "relative_intensity": 4, "raman_active": false, "kinetic_energy": "Li 81%"}, {"frequency_cm-1": 441, "symmetry": "Ag", "relative_intensity": null, "raman_active": true, "kinetic_energy": "Li 73%, O 23%"}, {"frequency_cm-1": 448, "symmetry": "Bg", "relative_intensity": null, "raman_active": true, "kinetic_energy": "Li 79%, O 18%"}, {"frequency_cm-1": 448, "symmetry": "Bu (⊥ b)", "relative_intensity": 5, "raman_active": false, "kinetic_energy": "Li 76%, O 22%"}, {"frequency_cm-1": 455, "symmetry": "Au (∥ b)", "relative_intensity": 0, "raman_active": false, "kinetic_energy": "Li 77%, O 19%"}, {"frequency_cm-1": 472, "symmetry": "Bg", "relative_intensity": null, "raman_active": true, "kinetic_energy": "Li 76%, O 18%"}, {"frequency_cm-1": 757, "symmetry": "Bu (⊥ b)", "relative_intensity": 6, "raman_active": false, "kinetic_energy": "H 91%", "motion": "turns H₂O groups"}, {"frequency_cm-1": 758, "symmetry": "Ag", "relative_intensity": null, "raman_active": true, "kinetic_energy": "H 88%", "motion": "turns H₂O groups"}, {"frequency_cm-1": 769, "symmetry": "Au (∥ b)", "relative_intensity": 6, "raman_active": false, "kinetic_energy": "H 90%", "motion": "turns H₂O groups"}, {"frequency_cm-1": 778, "symmetry": "Bg", "relative_intensity": null, "raman_active": true, "kinetic_energy": "H 89%", "motion": "turns H₂O groups"}, {"frequency_cm-1": 778, "symmetry": "Ag", "relative_intensity": null, "raman_active": true, "kinetic_energy": "H 94%", "motion": "turns H₂O groups"}, {"frequency_cm-1": 779, "symmetry": "Bg", "relative_intensity": null, "raman_active": true, "kinetic_energy": "H 87%", "motion": "turns H₂O groups"}, {"frequency_cm-1": 780, "symmetry": "Bu (⊥ b)", "relative_intensity": 14, "raman_active": false, "kinetic_energy": "H 94%", "motion": "turns H₂O groups"}, {"frequency_cm-1": 780, "symmetry": "Au (∥ b)", "relative_intensity": 0, "raman_active": false, "kinetic_energy": "H 94%", "motion": "turns H₂O groups"}, {"frequency_cm-1": 850, "symmetry": "Au (∥ b)", "relative_intensity": 0, "raman_active": false, "kinetic_energy": "H 87%", "motion": "turns H₂O groups"}, {"frequency_cm-1": 850, "symmetry": "Bu (⊥ b)", "relative_intensity": 0, "raman_active": false, "kinetic_energy": "H 90%", "motion": "turns H₂O groups"}, {"frequency_cm-1": 856, "symmetry": "Ag", "relative_intensity": null, "raman_active": true, "kinetic_energy": "H 97%", "motion": "turns H₂O groups"}, {"frequency_cm-1": 858, "symmetry": "Bg", "relative_intensity": null, "raman_active": true, "kinetic_energy": "H 98%", "motion": "turns H₂O groups"}, {"frequency_cm-1": 876, "symmetry": "Bu (⊥ b)", "relative_intensity": 0, "raman_active": false, "kinetic_energy": "O 75%", "motion": "bends NO₂ groups"}, {"frequency_cm-1": 877, "symmetry": "Ag", "relative_intensity": null, "raman_active": true, "kinetic_energy": "O 80%, N 16%", "motion": "bends NO₂ groups"}, {"frequency_cm-1": 878, "symmetry": "Au (∥ b)", "relative_intensity": 0, "raman_active": false, "kinetic_energy": "O 73%", "motion": "bends NO₂ groups"}, {"frequency_cm-1": 883, "symmetry": "Bg", "relative_intensity": null, "raman_active": true, "kinetic_energy": "O 77%", "motion": "bends NO₂ groups"}, {"frequency_cm-1": 1296, "symmetry": "Au (∥ b)", "relative_intensity": 51, "raman_active": false, "kinetic_energy": "N 62%, O 37%", "motion": "stretches N–O antisymmetrically"}, {"frequency_cm-1": 1351, "symmetry": "Ag", "relative_intensity": null, "raman_active": true, "kinetic_energy": "N 61%, O 38%", "motion": "stretches N–O antisymmetrically"}, {"frequency_cm-1": 1365, "symmetry": "Bu (⊥ b)", "relative_intensity": 3, "raman_active": false, "kinetic_energy": "N 59%, O 40%", "motion": "stretches N–O antisymmetrically"}, {"frequency_cm-1": 1381, "symmetry": "Bg", "relative_intensity": null, "raman_active": true, "kinetic_energy": "N 60%, O 39%", "motion": "stretches N–O antisymmetrically"}, {"frequency_cm-1": 1387, "symmetry": "Bg", "relative_intensity": null, "raman_active": true, "kinetic_energy": "N 54%, O 46%", "motion": "stretches N–O symmetrically"}, {"frequency_cm-1": 1387, "symmetry": "Au (∥ b)", "relative_intensity": 0, "raman_active": false, "kinetic_energy": "N 54%, O 46%", "motion": "stretches N–O symmetrically"}, {"frequency_cm-1": 1388, "symmetry": "Ag", "relative_intensity": null, "raman_active": true, "kinetic_energy": "N 54%, O 45%", "motion": "stretches N–O symmetrically"}, {"frequency_cm-1": 1392, "symmetry": "Bu (⊥ b)", "relative_intensity": 3, "raman_active": false, "kinetic_energy": "N 55%, O 44%", "motion": "stretches N–O"}, {"frequency_cm-1": 1646, "symmetry": "Au (∥ b)", "relative_intensity": 1, "raman_active": false, "kinetic_energy": "H 94%", "motion": "bends H₂O groups"}, {"frequency_cm-1": 1646, "symmetry": "Bu (⊥ b)", "relative_intensity": 2, "raman_active": false, "kinetic_energy": "H 94%", "motion": "bends H₂O groups"}, {"frequency_cm-1": 1687, "symmetry": "Ag", "relative_intensity": null, "raman_active": true, "kinetic_energy": "H 94%", "motion": "bends H₂O groups"}, {"frequency_cm-1": 1688, "symmetry": "Bg", "relative_intensity": null, "raman_active": true, "kinetic_energy": "H 94%", "motion": "bends H₂O groups"}, {"frequency_cm-1": 3295, "symmetry": "Ag", "relative_intensity": null, "raman_active": true, "kinetic_energy": "H 92%", "motion": "stretches O–H antisymmetrically"}, {"frequency_cm-1": 3296, "symmetry": "Bg", "relative_intensity": null, "raman_active": true, "kinetic_energy": "H 92%", "motion": "stretches O–H antisymmetrically"}, {"frequency_cm-1": 3306, "symmetry": "Bu (⊥ b)", "relative_intensity": 72, "raman_active": false, "kinetic_energy": "H 95%", "motion": "stretches O–H"}, {"frequency_cm-1": 3313, "symmetry": "Au (∥ b)", "relative_intensity": 4, "raman_active": false, "kinetic_energy": "H 95%", "motion": "stretches O–H"}, {"frequency_cm-1": 3330, "symmetry": "Ag", "relative_intensity": null, "raman_active": true, "kinetic_energy": "H 96%", "motion": "stretches O–H symmetrically"}, {"frequency_cm-1": 3343, "symmetry": "Bg", "relative_intensity": null, "raman_active": true, "kinetic_energy": "H 96%", "motion": "stretches O–H symmetrically"}, {"frequency_cm-1": 3365, "symmetry": "Au (∥ b)", "relative_intensity": 100, "raman_active": false, "kinetic_energy": "H 93%", "motion": "stretches O–H antisymmetrically"}, {"frequency_cm-1": 3444, "symmetry": "Bu (⊥ b)", "relative_intensity": 20, "raman_active": false, "kinetic_energy": "H 93%", "motion": "stretches O–H"}]}, "structure": {"cell": {"a": 3.236, "b": 14.029, "c": 6.398, "beta": 109.63}, "sites": [["Li", "4e", 0.1178, 0.1652, 0.3577], ["N", "4e", 0.2474, 0.1395, 0.7703], ["H", "4e", 0.429, 0.5369, 0.2412], ["H", "4e", 0.5808, 0.6146, 0.434], ["O", "4e", 0.1035, 0.2174, 0.6776], ["O", "4e", 0.3148, 0.0782, 0.6438], ["O", "4e", 0.4654, 0.6058, 0.2717]], "relaxed_in": "r²SCAN+rVV10", "starting_structure": "a measured one from the Crystallography Open Database"}, "ground_state": {"method": "r²SCAN+rVV10", "program": "dft", "energy_above_hull_meV_per_atom": 78, "magnetic_order": "none"}, "notes_on_the_results": {"notes": ["The Born charges, as means over directions and each element's atoms, are 1.01 for Li, 0.88 for N, 0.66 for H and −1.06 for O. A line's dipole needn't follow from the mean Born charges, since their principal values run from 0.02 to 2.50 for N, from 0.29 to 1.38 for H and from −1.99 to −0.38 for O.", "The lowest vibration at Γ, at 34 cm⁻¹, is too near zero to tell whether the crystal would distort.", "The remaining notes are on the crystal's structure and ground state.", "Its volume ends 7% smaller than in the measured structure from which it began. The calculation leaves out thermal and zero-point expansion."]}, "run_times": {"this_property": ["r²SCAN+rVV10 finite-difference Γ-point phonons with their ground state (28 atoms, 36 k-points): 3.3 min on 16 vCPUs (AMD EPYC).", "r²SCAN DFPT permittivity and Born charges with their ground state (28 atoms, 36 k-points, further k-points of its own for the field's response): 14 s on 16 vCPUs (AMD EPYC).", "Together these used 56 vCPU-minutes."]}}